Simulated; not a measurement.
{"formula": "YPdSn2", "space_group": "P4/nmm", "property": "electric field gradients and quadrupole couplings", "method": {"name": "r²SCAN", "program": "our DFT code", "known_error": "In our tests on 74 crystals, 83 quadrupole couplings of various elements lay typically 10% from the measured ones, and within 25% four times in five, though small ones can be far off."}, "notes": ["The gradients are for atoms at rest. Vzz is the tensor's principal value of largest size. A coupling is the size of eQVzz/h, for the isotope's tabulated quadrupole moment Q (Stone, IAEA, INDC(NDS)-0833, 2021). A site's number counts its element's sites in the structure's order.", "Spin–orbit coupling is left out, which can move the gradients at and beside Sn. In our tests it moved some heavy elements' by next to nothing, and Bi's in Bi₂Se₃ by over half.", "The gradient at Pd is what is left of large parts that cancel. In our repeats of gradients over 0.3 × 10²¹ V/m² that passed our other checks, our DFT code's and VASP's sizes differed by over a quarter at 3 of 36 sites of Pd and 12 of 55 of Pt."], "caution": "Some of these results are doubtful; see the notes after them.", "values": {"sites": {"Y": {"Vzz_1e21_V_per_m2": 0.54, "asymmetry": 0.0}, "Pd": {"Vzz_1e21_V_per_m2": -1.75, "asymmetry": 0.0, "Vzz_axis": "along c (towards a neighbouring Sn)", "isotope": "105Pd", "quadrupole_coupling_size_MHz": 27.9, "highest_NQR_line_MHz": 8.37}, "Sn1": {"Vzz_1e21_V_per_m2": -17.3, "asymmetry": 0.0}, "Sn2": {"Vzz_1e21_V_per_m2": -29.2, "asymmetry": 0.0}}}, "structure": {"origin_choice": 2, "cell": {"a": 4.334, "c": 9.971}, "sites": [["Y", "2c", 0.25, 0.25, 0.255], ["Pd", "2c", 0.25, 0.25, 0.8223], ["Sn", "2a", 0.75, 0.25, 0], ["Sn", "2c", 0.25, 0.25, 0.5577]], "relaxed_in": "r²SCAN", "starting_structure": "a calculated one from the Alexandria database"}, "ground_state": {"method": "r²SCAN", "program": "our DFT code", "energy_above_hull_meV_per_atom": 42, "magnetic_order": "none"}, "notes_on_the_results": {"notes": ["At Pd, a coarser mesh of k-points changes the gradient by 6%.", "By Löwdin's projections, Pd's d orbitals hold 9.35 electrons, and dxy + dx²−y² − (dxz + dyz)/2 − dz² is +0.02, with z along the axis of Vzz. These counts move charge from anions to cations, so they compare only between sites with like neighbours, and to about 0.03 electron. A positive imbalance makes Vzz more positive, but uneven p orbitals, which aren't counted, often outweigh it.", "At Y, Sn1 and Sn2, a coarser mesh of k-points may change the gradient by up to a quarter, or by 0.04 × 10²¹ V/m² where it is small.", "The remaining notes are on the crystal's structure and ground state.", "The crystal lies 42 meV per atom above another structure of this formula, one from Alexandria in space group Pnma."]}, "run_times": {"this_property": ["Our DFT code, r²SCAN single point with electric field gradients (8 atoms, 2,250 k-points): 23 s on 16 vCPUs (Intel Xeon).", "Our DFT code, r²SCAN single point with electric field gradients (8 atoms, 968 k-points): 31 s on 4 vCPUs (Intel Xeon).", "Our DFT code, r²SCAN single point (8 atoms, 486 k-points): 33 s on 4 vCPUs (Intel Xeon).", "Together these used 10 vCPU-minutes."]}}